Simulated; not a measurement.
{"material": "amorphous SiO₂/largely crystalline HfO₂ with an oxide layer of Ba, at 3.6×10¹⁴ cations/cm²", "family": "thinner and thicker dipole layers between amorphous silica and largely crystalline hafnia", "design": {"dopant": "Ba", "codopant": null, "share": 50, "cations": 4}, "added_cations_1e14_per_cm2": {"Ba": 3.63}, "method": "Learned potentials made this structure. NEP89 quenched the two films, and PET-MAD relaxed them, and then, with every mass set to 25 u, melted the middle of the stack at 5000 K, held it at 3200 K for 4.5 ps, cooled it to 1400 K in 9 ps and then to 100 K, and relaxed it. r²SCAN at 500 eV (PAW, Γ point, dipole correction) then relaxed it for up to 12 steps, towards 0.12 eV/Å. Atoms tagged 0 stayed where the potentials put them, and those tagged 2 moved as one body. The undoped stacks' and crystalline oxides' values were calculated beforehand in the DFT code, with the same PAW files. A threshold shift is the vacuum step of a blank, which is the same stack with a layer of HfO₂, less this stack's. The blank's layer has as many cations as this one. What HSE06 adds to the blank is taken from a blank with eight. No cell was tested for whether bonds still join the silica to the hafnia.", "check_against_measurements": "At this dose the method failed its check. With La, Al and Y, mean shifts from the blank were 0.165 V off, where predicting no shift gives 0.166, though the three came out in the measured order. From the stack with no layer, which wasn't the check's zero, they were 0.05 V off. The measured values were interpolated or scaled from other doses, and the other elements and quantities are unchecked at this one. No measured shift was compared for Ba.", "limits": "There is no silicon channel, gate metal or fixed charge, and the layer was put at the interface by hand. The potentials have no explicit long-range electrostatics. PET-MAD's energies favour large dipoles more than r²SCAN's do, so it probably exaggerates differences between layers. The slab's free faces can set its gap. The melt's height is fixed by an assumed volume for each oxide, which the added thickness mostly repeats.", "note": "This is one small glass. Its step scatters from glass to glass by 0.6 to 1.2 V, depending on the layer, so only the mean of many is a prediction. A state's shares are as the DFT code divides it among the atoms, and another division would give other shares.", "zero_of_the_shifts": "The blank only adds HfO₂ to HfO₂, which should shift nothing, yet its vacuum step lies 0.21 ± 0.05 V from that of the stack with no layer, for an unknown cause. So the zero of these shifts is unsure by about that much, and those from the blank were mostly more negative than the measured ones.", "threshold_shift_of_all_cells_V": {"mean": -0.871, "standard_error": 0.087, "cells": 127, "mean_from_the_stack_with_no_layer": -0.658}, "r2SCAN": {"vacuum_step_hafnia_less_silica_eV": -0.315, "slab_gap_eV": 4.328, "highest_filled_state_shares": {"O": 0.95, "Si": 0.01, "Hf": 0.04, "Ba": 0.01}, "lowest_empty_state_shares": {"O": 0.43, "Si": 0.01, "Hf": 0.55, "Ba": 0.02}, "threshold_shift_V": -0.01, "largest_force_left_eV_per_angstrom": 0.935, "dopants": {"Ba": {"effective_coordination_number": 5.16, "oxygen_bond_angstrom": 2.655, "share_of_its_oxygens_on_Si": 0.52, "share_of_its_oxygens_on_Hf": 0.62}}, "Si_O_Si_bridges": 44, "oxygens_on_one_Si": 8, "O_O_bonds": 0}, "structure_from_the_learned_potentials": {"cell_angstrom": [10.5, 10.5, 28.0], "elements": "O Si O O O O Si O O O Si O O O Si O O Si O Si O Si O O O Si O Si Si O Si Si O O O O Si O O O O O Si O O O O O Si Si Si Si O O O O O O O O Si O O Si Si Si O O Si O Si O Hf O O O Hf Hf Hf O O O Hf Hf O O O Hf Hf O O Hf O O O O Hf O O Hf Hf Hf O O O O O O Hf O Hf O O O O O Hf O Hf Hf O Hf O Hf O O O O O O Hf O Hf O O O O O Hf Hf O O O O O Ba Ba Ba O O O Ba", "tags": "10101111011001011011101010001011110111000010000100101010010000010110110022222221112212211212111112211222112221112121212121212121221122121211121111111111", "positions_angstrom": [[5.595, 2.556, 12.372], [9.276, 6.598, 8.756], [1.826, 10.194, 10.741], [2.996, 5.014, 5.038], [9.816, 4.01, 10.882], [9.298, 8.281, 11.852], [10.069, 3.794, 14.426], [10.342, 0.029, 12.427], [1.563, 6.036, 6.769], [8.96, 6.353, 10.286], [1.202, 0.712, 11.939], [9.256, 2.443, 7.323], [2.486, 1.594, 8.763], [7.84, 10.162, 13.095], [8.118, 1.306, 7.212], [8.61, 10.245, 10.429], [5.109, 5.256, 12.502], [5.619, 5.34, 8.31], [3.801, 1.227, 10.924], [2.955, 0.439, 9.811], [8.767, 3.452, 13.372], [3.418, 9.474, 7.292], [3.342, 3.527, 13.203], [8.483, 7.932, 8.237], [4.923, 0.201, 13.187], [4.455, 5.193, 5.741], [5.246, 6.572, 5.379], [1.819, 4.564, 6.106], [5.113, 1.093, 11.859], [4.248, 5.209, 7.399], [4.942, 3.775, 13.251], [0.708, 3.447, 10.287], [0.804, 3.622, 13.414], [8.664, 6.08, 13.018], [0.328, 7.123, 8.702], [6.773, 7.05, 11.44], [8.922, 9.86, 12.008], [1.851, 4.37, 11.028], [0.644, 3.569, 8.61], [4.739, 2.2, 7.456], [10.146, 8.079, 6.328], [4.772, 8.794, 6.717], [8.403, 6.926, 11.731], [6.522, 4.073, 7.79], [7.016, 1.912, 6.178], [3.622, 9.763, 8.895], [6.17, 6.789, 7.837], [6.15, 0.488, 10.799], [5.922, 2.996, 6.699], [5.887, 7.631, 6.464], [7.563, 0.946, 10.201], [8.675, 8.676, 6.812], [0.91, 1.992, 10.971], [8.685, 10.321, 6.86], [8.148, 2.12, 11.143], [0.257, 4.085, 6.003], [2.465, 3.141, 6.627], [9.977, 5.159, 15.306], [2.119, 8.528, 7.146], [7.323, 1.287, 8.627], [10.026, 3.853, 7.456], [3.101, 0.407, 6.56], [5.366, 3.873, 5.439], [6.108, 5.578, 11.278], [0.922, 7.451, 7.208], [8.522, 3.572, 11.734], [7.269, 4.47, 11.3], [9.201, 5.213, 7.857], [2.045, 4.364, 12.698], [5.319, 5.392, 9.874], [3.167, 1.871, 7.307], [7.318, 8.254, 5.974], [9.546, 2.39, 21.432], [8.192, 9.394, 22.892], [2.941, 5.889, 22.902], [8.191, 5.889, 22.894], [9.559, 5.888, 21.425], [6.89, 4.137, 22.531], [9.559, 9.391, 21.424], [5.653, 3.871, 14.657], [4.328, 9.073, 15.797], [9.308, 0.437, 17.262], [1.644, 7.639, 22.532], [6.896, 7.64, 22.524], [1.933, 4.966, 16.862], [8.133, 0.654, 20.942], [5.742, 2.392, 22.96], [0.039, 2.1, 17.366], [7.942, 7.772, 18.708], [2.883, 4.132, 20.951], [2.124, 5.87, 13.162], [1.637, 0.642, 22.539], [9.373, 2.182, 19.208], [9.439, 7.655, 17.259], [1.207, 5.986, 19.089], [3.877, 6.042, 19.236], [5.367, 9.496, 17.483], [0.489, 2.39, 22.962], [5.412, 4.137, 21.147], [5.426, 2.487, 17.761], [3.397, 10.044, 14.24], [4.307, 5.89, 21.43], [0.163, 4.137, 21.149], [5.751, 5.895, 22.952], [1.48, 9.416, 19.191], [1.358, 0.44, 17.111], [2.895, 7.642, 20.948], [5.411, 0.644, 21.148], [4.295, 2.391, 21.439], [4.137, 0.847, 17.338], [2.718, 0.715, 18.731], [9.908, 4.068, 17.72], [5.752, 9.388, 22.954], [4.294, 4.036, 17.362], [5.422, 7.641, 21.136], [4.009, 9.242, 19.012], [6.89, 0.642, 22.531], [7.071, 3.772, 17.186], [4.306, 9.391, 21.432], [0.186, 9.328, 17.684], [2.933, 2.393, 22.92], [2.512, 7.558, 18.948], [8.134, 4.131, 20.943], [8.185, 3.913, 18.792], [0.5, 5.893, 22.956], [6.76, 9.464, 19.124], [2.94, 9.393, 22.904], [6.599, 0.671, 17.151], [0.163, 0.644, 21.148], [2.882, 0.653, 20.953], [2.83, 4.302, 18.629], [2.819, 8.478, 13.451], [1.638, 4.137, 22.538], [8.183, 2.392, 22.911], [8.617, 5.892, 19.138], [0.174, 7.64, 21.139], [6.807, 2.31, 19.243], [8.146, 7.642, 20.938], [7.906, 0.595, 18.824], [0.225, 5.858, 17.258], [9.303, 9.348, 19.262], [0.499, 9.387, 22.955], [4.06, 2.397, 19.352], [6.516, 7.735, 17.279], [10.033, 2.524, 15.45], [7.385, 5.786, 15.218], [7.518, 1.401, 14.718], [3.382, 6.466, 15.233], [1.544, 7.769, 17.105], [2.121, 0.804, 13.243], [1.656, 2.512, 18.551], [1.427, 7.552, 11.508]]}, "structure_after_r2SCAN": {"cell_angstrom": [10.5, 10.5, 28.0], "elements": "O Si O O O O Si O O O Si O O O Si O O Si O Si O Si O O O Si O Si Si O Si Si O O O O Si O O O O O Si O O O O O Si Si Si Si O O O O O O O O Si O O Si Si Si O O Si O Si O Hf O O O Hf Hf Hf O O O Hf Hf O O O Hf Hf O O Hf O O O O Hf O O Hf Hf Hf O O O O O O Hf O Hf O O O O O Hf O Hf Hf O Hf O Hf O O O O O O Hf O Hf O O O O O Hf Hf O O O O O Ba Ba Ba O O O Ba", "tags": "10101111011001011011101010001011110111000010000100101010010000010110110022222221112212211212111112211222112221112121212121212121221122121211121111111111", "positions_angstrom": [[5.63, 2.39, 12.226], [9.276, 6.598, 8.756], [1.766, 10.196, 10.701], [2.996, 5.014, 5.038], [9.782, 3.993, 10.745], [9.339, 8.142, 11.692], [9.973, 4.076, 14.171], [10.23, -0.054, 12.355], [1.563, 6.036, 6.769], [8.799, 6.251, 10.195], [1.071, 0.693, 11.884], [9.256, 2.443, 7.323], [2.486, 1.594, 8.763], [7.803, 9.802, 13.019], [8.118, 1.306, 7.212], [8.549, 10.112, 10.345], [5.404, 4.995, 12.745], [5.619, 5.34, 8.31], [3.795, 1.172, 10.894], [2.917, 0.425, 9.798], [8.747, 3.471, 13.161], [3.418, 9.474, 7.292], [3.362, 3.427, 13.119], [8.483, 7.932, 8.237], [4.713, 0.084, 13.194], [4.455, 5.193, 5.741], [5.246, 6.572, 5.379], [1.819, 4.564, 6.106], [5.071, 0.9, 11.85], [4.248, 5.209, 7.399], [4.965, 3.454, 13.289], [0.694, 3.399, 10.242], [0.798, 4.057, 13.239], [8.666, 5.957, 12.887], [0.328, 7.123, 8.702], [6.692, 6.929, 11.503], [8.878, 9.68, 11.903], [1.926, 4.234, 10.882], [0.644, 3.569, 8.61], [4.739, 2.2, 7.456], [10.146, 8.079, 6.328], [4.772, 8.794, 6.717], [8.357, 6.842, 11.642], [6.522, 4.073, 7.79], [7.016, 1.912, 6.178], [3.622, 9.763, 8.895], [6.17, 6.789, 7.837], [6.128, 0.29, 10.793], [5.922, 2.996, 6.699], [5.887, 7.631, 6.464], [7.518, 0.834, 10.178], [8.675, 8.676, 6.812], [0.742, 1.93, 10.896], [8.685, 10.321, 6.86], [8.145, 1.985, 11.117], [0.257, 4.085, 6.003], [2.465, 3.141, 6.627], [9.804, 5.408, 15.075], [2.119, 8.528, 7.146], [7.323, 1.287, 8.627], [10.026, 3.853, 7.456], [3.101, 0.407, 6.56], [5.366, 3.873, 5.439], [6.085, 5.42, 11.298], [0.922, 7.451, 7.208], [8.492, 3.503, 11.557], [7.224, 4.325, 11.013], [9.201, 5.213, 7.857], [2.191, 4.4, 12.517], [5.24, 5.387, 9.89], [3.167, 1.871, 7.307], [7.318, 8.254, 5.974], [9.304, 2.621, 20.942], [7.95, 9.625, 22.402], [2.699, 6.121, 22.412], [7.949, 6.12, 22.404], [9.317, 6.12, 20.935], [6.648, 4.368, 22.041], [9.317, 9.622, 20.933], [5.574, 3.012, 14.721], [3.987, 8.968, 15.732], [9.156, 0.663, 16.803], [1.402, 7.871, 22.042], [6.654, 7.872, 22.033], [1.627, 5.108, 16.568], [7.891, 0.885, 20.452], [5.5, 2.623, 22.47], [-0.106, 2.323, 17.031], [7.772, 8.032, 18.282], [2.641, 4.363, 20.461], [2.639, 5.912, 12.727], [1.395, 0.873, 22.049], [9.125, 2.383, 18.77], [9.178, 7.901, 16.767], [1.013, 6.272, 18.753], [3.691, 6.262, 18.738], [5.223, 9.72, 17.125], [0.247, 2.621, 22.471], [5.17, 4.369, 20.657], [5.262, 2.806, 16.944], [3.102, 10.205, 14.331], [4.065, 6.121, 20.939], [-0.079, 4.369, 20.659], [5.509, 6.126, 22.462], [1.297, 9.619, 18.702], [1.228, 0.631, 16.627], [2.654, 7.873, 20.458], [5.169, 0.875, 20.657], [4.053, 2.622, 20.948], [3.961, 1.038, 16.717], [2.612, 0.935, 18.227], [9.687, 4.238, 17.364], [5.51, 9.62, 22.463], [4.05, 4.316, 16.812], [5.18, 7.873, 20.645], [3.834, 9.574, 18.638], [6.648, 0.874, 22.04], [6.814, 4.389, 16.758], [4.064, 9.623, 20.941], [0.022, 9.54, 17.208], [2.691, 2.624, 22.43], [2.325, 7.774, 18.472], [7.892, 4.362, 20.453], [7.942, 4.17, 18.319], [0.258, 6.125, 22.466], [6.573, 9.7, 18.726], [2.698, 9.624, 22.413], [6.471, 0.763, 16.622], [-0.079, 0.876, 20.658], [2.64, 0.885, 20.462], [2.662, 4.46, 18.205], [2.34, 8.681, 13.566], [1.396, 4.368, 22.048], [7.941, 2.623, 22.421], [8.578, 6.153, 18.652], [-0.068, 7.872, 20.649], [6.612, 2.555, 18.498], [7.904, 7.873, 20.448], [7.704, 0.835, 18.329], [-0.061, 6.09, 17.011], [9.116, 9.575, 18.775], [0.257, 9.618, 22.464], [3.88, 2.611, 18.781], [6.35, 7.972, 16.863], [10.034, 2.763, 15.127], [7.294, 6.361, 15.021], [7.706, 1.315, 14.412], [3.192, 6.579, 15.081], [1.276, 7.921, 16.664], [1.934, 0.973, 13.184], [1.466, 2.683, 18.202], [1.486, 7.605, 11.395]]}, "run_times": ["melt and quench of 2 cells with the learned potential PET-MAD, 64 runs (152 atoms): 2,449 to 5,325 s each on 4 vCPUs (AMD EPYC, Intel Xeon).", "r²SCAN relaxation, 127 runs (152 atoms): 85 to 1,193 s each on 16 vCPUs (AMD EPYC, Intel Xeon).", "HSE06 single point, 4 runs (152 atoms): 328 to 542 s each on 16 vCPUs (AMD EPYC)."]}